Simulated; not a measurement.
{"material": "amorphous B₀.₆Hf₀.₄O₁.₇ on GaN", "family": "amorphous insulators on GaN and silicon carbide", "design": {"channel": "GaN", "host": "B", "guest": "Hf", "share": 0.4, "nitrogen": 0}, "what": "one periodic stack of amorphous B₀.₆Hf₀.₄O₁.₇ and GaN(0001), with two interfaces", "formula": "Ga120Hf17B26H18N120O82", "method": "Quenched from the melt with the learned potential PET-MAD, and partly relaxed in r²SCAN with the channel's inner planes held. The barriers use this stack's line-up, HSE06 edges for the channel, and dielectric-dependent PBE0 edges for the vibrating glass. The channel is two mirrored halves, whose backs are capped with hydrogen and face each other across a gap.", "check_against_measurements": {"summary": "Barriers for holes were compared with 18 photoemission values from three groups, mostly of simple oxides on GaN. A change of insulator within one group's values was 0.63 eV off, against 1.03 eV for predicting no change, but among the metal oxides alone it was hardly better than predicting no change. Barriers for electrons failed the same check (1.6 eV off, no better than no change), and oxynitrides, the interface's own dipole and the other properties are unchecked.", "properties": {"barrier for holes": {"bar": "missed, with an error in a change of 0.63 eV, where 0.5 was allowed and predicting no change gives 1.03", "least_change_taken_as_resolved": "0.65 eV"}}, "failed": {"barrier for electrons": "an error in a change of 1.63 eV, against a bar of 0.50 and 1.60 for predicting no change"}}, "known_limit": "Against 12 measured cases on GaN and SiC, ten of this method's conduction edges were within about 0.8 eV, as often high as low. MgO's was about 3 eV too low, and that of an oxide of Al and Ti 1.5 eV too high. So a change in the barrier for electrons between insulators was no better than predicting none.", "caveats": ["By our own rule, a cell is partly crystallised if its cations' strongest Bragg peak is over half a perfect crystal's. Glassy ones have 0.15 to 0.4 of it, and some lie between.", "The hybrid's gaps of these glasses can miss those of real films by about 2 eV either way. Silica's is 9.9 eV against a measured 8.9 (Afanas'ev and Stesmans, 2000), and MgO's barriers on GaN are 2.3 eV for holes and 0.1 for electrons, against a measured 1.2 and 2.8 (Supardan and colleagues, 2019)."], "quench_ps": 13.8, "partly_crystallised": false, "strongest_bragg_peak_of_the_cations": 0.234, "barriers_ev": {"electrons": 3.23, "holes": 1.503}, "r2scan_gap_at_one_k_point_ev": 2.18, "largest_force_left_ev_angstrom": 0.383, "structure_from_learned_potential": {"lattice_angstrom": [[9.567, 5.524, 0.0], [-9.567, 5.524, 0.0], [0.0, 0.0, 45.579]], "sites_fractional": [["Ga", 0.0056, 0.5017, 0.6128], ["Ga", 0.166, 0.8351, 0.6152], ["Ga", 0.0026, 0.0018, 0.6137], ["Ga", 0.1676, 0.3372, 0.614], ["Ga", 0.3355, 0.6684, 0.6158], ["Ga", 0.34, 0.173, 0.6147], ["Ga", 0.4957, 0.4955, 0.6144], ["Ga", 0.6694, 0.8336, 0.6157], ["Ga", 0.504, 0.0026, 0.6172], ["Ga", 0.6723, 0.3426, 0.6185], ["Ga", 0.8323, 0.6733, 0.6118], ["Ga", 0.8342, 0.1666, 0.6135], ["N", 0.1707, 0.6708, 0.6011], ["N", 0.3372, 0.0025, 0.6029], ["N", 0.1704, 0.1703, 0.6014], ["N", 0.334, 0.5018, 0.6002], ["N", 0.5045, 0.8375, 0.6024], ["N", 0.5072, 0.3367, 0.6007], ["N", 0.6604, 0.6653, 0.6009], ["N", 0.8331, 0.999, 0.6007], ["N", 0.6674, 0.1718, 0.603], ["N", 0.8385, 0.5066, 0.6013], ["N", 0.0018, 0.8356, 0.5997], ["N", 0.999, 0.3325, 0.5998], ["Ga", 0.1677, 0.6675, 0.5584], ["Ga", 0.3343, 0.0004, 0.5592], ["Ga", 0.1675, 0.1674, 0.5585], ["Ga", 0.3335, 0.5005, 0.5582], ["Ga", 0.5007, 0.834, 0.5592], ["Ga", 0.5017, 0.334, 0.5585], ["Ga", 0.6649, 0.6664, 0.5581], ["Ga", 0.833, 0.9994, 0.5582], ["Ga", 0.666, 0.1677, 0.5594], ["Ga", 0.8332, 0.4999, 0.5585], ["Ga", 0.0008, 0.8337, 0.5577], ["Ga", 0.0, 0.333, 0.5576], ["N", 0.0, 0.5, 0.5446], ["N", 0.1667, 0.8333, 0.5446], ["N", 0.0, 0.0, 0.5446], ["N", 0.1667, 0.3333, 0.5446], ["N", 0.3333, 0.6667, 0.5446], ["N", 0.3333, 0.1667, 0.5446], ["N", 0.5, 0.5, 0.5446], ["N", 0.6667, 0.8333, 0.5446], ["N", 0.5, 0.0, 0.5446], ["N", 0.6667, 0.3333, 0.5446], ["N", 0.8333, 0.6667, 0.5446], ["N", 0.8333, 0.1667, 0.5446], ["Ga", 0.0, 0.5, 0.5016], ["Ga", 0.1667, 0.8333, 0.5016], ["Ga", 0.0, 0.0, 0.5016], ["Ga", 0.1667, 0.3333, 0.5016], ["Ga", 0.3333, 0.6667, 0.5016], ["Ga", 0.3333, 0.1667, 0.5016], ["Ga", 0.5, 0.5, 0.5016], ["Ga", 0.6667, 0.8333, 0.5016], ["Ga", 0.5, 0.0, 0.5016], ["Ga", 0.6667, 0.3333, 0.5016], ["Ga", 0.8333, 0.6667, 0.5016], ["Ga", 0.8333, 0.1667, 0.5016], ["N", 0.1667, 0.6667, 0.4876], ["N", 0.3333, 1.0, 0.4876], ["N", 0.1667, 0.1667, 0.4876], ["N", 0.3333, 0.5, 0.4876], ["N", 0.5, 0.8333, 0.4876], ["N", 0.5, 0.3333, 0.4876], ["N", 0.6667, 0.6667, 0.4876], ["N", 0.8333, 1.0, 0.4876], ["N", 0.6667, 0.1667, 0.4876], ["N", 0.8333, 0.5, 0.4876], ["N", 0.0, 0.8333, 0.4876], ["N", 1.0, 0.3333, 0.4876], ["Ga", 0.1667, 0.6667, 0.4446], ["Ga", 0.3333, 1.0, 0.4446], ["Ga", 0.1667, 0.1667, 0.4446], ["Ga", 0.3333, 0.5, 0.4446], ["Ga", 0.5, 0.8333, 0.4446], ["Ga", 0.5, 0.3333, 0.4446], ["Ga", 0.6667, 0.6667, 0.4446], ["Ga", 0.8333, 1.0, 0.4446], ["Ga", 0.6667, 0.1667, 0.4446], ["Ga", 0.8333, 0.5, 0.4446], ["Ga", 0.0, 0.8333, 0.4446], ["Ga", 1.0, 0.3333, 0.4446], ["N", 0.0, 0.5, 0.4306], ["N", 0.1667, 0.8333, 0.4306], ["N", 0.0, 0.0, 0.4306], ["N", 0.1667, 0.3333, 0.4306], ["N", 0.3333, 0.6667, 0.4306], ["N", 0.3333, 0.1667, 0.4306], ["N", 0.5, 0.5, 0.4306], ["N", 0.6667, 0.8333, 0.4306], ["N", 0.5, 0.0, 0.4306], ["N", 0.6667, 0.3333, 0.4306], ["N", 0.8333, 0.6667, 0.4306], ["N", 0.8333, 0.1667, 0.4306], ["Ga", 0.0, 0.5, 0.3877], ["Ga", 0.1667, 0.8333, 0.3877], ["Ga", 0.0, 0.0, 0.3877], ["Ga", 0.1667, 0.3333, 0.3877], ["Ga", 0.3333, 0.6667, 0.3877], ["Ga", 0.3333, 0.1667, 0.3877], ["Ga", 0.5, 0.5, 0.3877], ["Ga", 0.6667, 0.8333, 0.3877], ["Ga", 0.5, 0.0, 0.3877], ["Ga", 0.6667, 0.3333, 0.3877], ["Ga", 0.8333, 0.6667, 0.3877], ["Ga", 0.8333, 0.1667, 0.3877], ["N", 0.1667, 0.6667, 0.3736], ["N", 0.3333, 1.0, 0.3736], ["N", 0.1667, 0.1667, 0.3736], ["N", 0.3333, 0.5, 0.3736], ["N", 0.5, 0.8333, 0.3736], ["N", 0.5, 0.3333, 0.3736], ["N", 0.6667, 0.6667, 0.3736], ["N", 0.8333, 1.0, 0.3736], ["N", 0.6667, 0.1667, 0.3736], ["N", 0.8333, 0.5, 0.3736], ["N", 0.0, 0.8333, 0.3736], ["N", 1.0, 0.3333, 0.3736], ["H", 0.3333, 1.0, 0.3512], ["H", 0.1667, 0.1667, 0.3512], ["H", 0.3333, 0.5, 0.3512], ["H", 0.5, 0.8333, 0.3512], ["H", 0.6667, 0.6667, 0.3512], ["H", 0.6667, 0.1667, 0.3512], ["H", 0.8333, 0.5, 0.3512], ["H", 0.0, 0.8333, 0.3512], ["H", 1.0, 0.3333, 0.3512], ["Ga", 0.9931, 0.5025, 0.9988], ["Ga", 0.1648, 0.8329, 0.0026], ["Ga", 0.9936, 0.0026, 0.0019], ["Ga", 0.1579, 0.334, 0.0007], ["Ga", 0.326, 0.6618, 0.9996], ["Ga", 0.3219, 0.1593, 0.0], ["Ga", 0.5012, 0.4998, 1.0], ["Ga", 0.6676, 0.8344, 0.0017], ["Ga", 0.4957, 0.9995, 0.9995], ["Ga", 0.6616, 0.3309, 0.9993], ["Ga", 0.8344, 0.6667, 0.0023], ["Ga", 0.8262, 0.1673, 0.9994], ["N", 0.163, 0.6622, 0.0148], ["N", 0.3322, 0.0005, 0.0151], ["N", 0.1623, 0.1709, 0.0148], ["N", 0.3319, 0.4979, 0.013], ["N", 0.4945, 0.8295, 0.0123], ["N", 0.4916, 0.3284, 0.0127], ["N", 0.6654, 0.6647, 0.0151], ["N", 0.8296, 0.0044, 0.0153], ["N", 0.6604, 0.1643, 0.0144], ["N", 0.8267, 0.4972, 0.0147], ["N", 0.9979, 0.8371, 0.0148], ["N", 0.9927, 0.3356, 0.0136], ["Ga", 0.1661, 0.6652, 0.0572], ["Ga", 0.3341, 0.0007, 0.0573], ["Ga", 0.1668, 0.1677, 0.0573], ["Ga", 0.3335, 0.4997, 0.0566], ["Ga", 0.4989, 0.833, 0.0564], ["Ga", 0.4991, 0.3325, 0.0563], ["Ga", 0.6666, 0.6661, 0.0575], ["Ga", 0.8332, 0.0013, 0.0575], ["Ga", 0.6661, 0.1664, 0.0567], ["Ga", 0.8326, 0.499, 0.0571], ["Ga", 0.9998, 0.8341, 0.0575], ["Ga", 0.9985, 0.3336, 0.0566], ["N", 0.0, 0.5, 0.071], ["N", 0.1667, 0.8333, 0.071], ["N", 0.0, 0.0, 0.071], ["N", 0.1667, 0.3333, 0.071], ["N", 0.3333, 0.6667, 0.071], ["N", 0.3333, 0.1667, 0.071], ["N", 0.5, 0.5, 0.071], ["N", 0.6667, 0.8333, 0.071], ["N", 0.5, 0.0, 0.071], ["N", 0.6667, 0.3333, 0.071], ["N", 0.8333, 0.6667, 0.071], ["N", 0.8333, 0.1667, 0.071], ["Ga", 0.0, 0.5, 0.114], ["Ga", 0.1667, 0.8333, 0.114], ["Ga", 0.0, 0.0, 0.114], ["Ga", 0.1667, 0.3333, 0.114], ["Ga", 0.3333, 0.6667, 0.114], ["Ga", 0.3333, 0.1667, 0.114], ["Ga", 0.5, 0.5, 0.114], ["Ga", 0.6667, 0.8333, 0.114], ["Ga", 0.5, 0.0, 0.114], ["Ga", 0.6667, 0.3333, 0.114], ["Ga", 0.8333, 0.6667, 0.114], ["Ga", 0.8333, 0.1667, 0.114], ["N", 0.1667, 0.6667, 0.128], ["N", 0.3333, 1.0, 0.128], ["N", 0.1667, 0.1667, 0.128], ["N", 0.3333, 0.5, 0.128], ["N", 0.5, 0.8333, 0.128], ["N", 0.5, 0.3333, 0.128], ["N", 0.6667, 0.6667, 0.128], ["N", 0.8333, 1.0, 0.128], ["N", 0.6667, 0.1667, 0.128], ["N", 0.8333, 0.5, 0.128], ["N", 0.0, 0.8333, 0.128], ["N", 1.0, 0.3333, 0.128], ["Ga", 0.1667, 0.6667, 0.1709], ["Ga", 0.3333, 1.0, 0.1709], ["Ga", 0.1667, 0.1667, 0.1709], ["Ga", 0.3333, 0.5, 0.1709], ["Ga", 0.5, 0.8333, 0.1709], ["Ga", 0.5, 0.3333, 0.1709], ["Ga", 0.6667, 0.6667, 0.1709], ["Ga", 0.8333, 1.0, 0.1709], ["Ga", 0.6667, 0.1667, 0.1709], ["Ga", 0.8333, 0.5, 0.1709], ["Ga", 0.0, 0.8333, 0.1709], ["Ga", 1.0, 0.3333, 0.1709], ["N", 0.0, 0.5, 0.185], ["N", 0.1667, 0.8333, 0.185], ["N", 0.0, 0.0, 0.185], ["N", 0.1667, 0.3333, 0.185], ["N", 0.3333, 0.6667, 0.185], ["N", 0.3333, 0.1667, 0.185], ["N", 0.5, 0.5, 0.185], ["N", 0.6667, 0.8333, 0.185], ["N", 0.5, 0.0, 0.185], ["N", 0.6667, 0.3333, 0.185], ["N", 0.8333, 0.6667, 0.185], ["N", 0.8333, 0.1667, 0.185], ["Ga", 0.0, 0.5, 0.2279], ["Ga", 0.1667, 0.8333, 0.2279], ["Ga", 0.0, 0.0, 0.2279], ["Ga", 0.1667, 0.3333, 0.2279], ["Ga", 0.3333, 0.6667, 0.2279], ["Ga", 0.3333, 0.1667, 0.2279], ["Ga", 0.5, 0.5, 0.2279], ["Ga", 0.6667, 0.8333, 0.2279], ["Ga", 0.5, 0.0, 0.2279], ["Ga", 0.6667, 0.3333, 0.2279], ["Ga", 0.8333, 0.6667, 0.2279], ["Ga", 0.8333, 0.1667, 0.2279], ["N", 0.1667, 0.6667, 0.242], ["N", 0.3333, 1.0, 0.242], ["N", 0.1667, 0.1667, 0.242], ["N", 0.3333, 0.5, 0.242], ["N", 0.5, 0.8333, 0.242], ["N", 0.5, 0.3333, 0.242], ["N", 0.6667, 0.6667, 0.242], ["N", 0.8333, 1.0, 0.242], ["N", 0.6667, 0.1667, 0.242], ["N", 0.8333, 0.5, 0.242], ["N", 0.0, 0.8333, 0.242], ["N", 1.0, 0.3333, 0.242], ["H", 0.3333, 1.0, 0.2643], ["H", 0.1667, 0.1667, 0.2643], ["H", 0.3333, 0.5, 0.2643], ["H", 0.5, 0.8333, 0.2643], ["H", 0.6667, 0.6667, 0.2643], ["H", 0.6667, 0.1667, 0.2643], ["H", 0.8333, 0.5, 0.2643], ["H", 0.0, 0.8333, 0.2643], ["H", 1.0, 0.3333, 0.2643], ["Hf", 0.9933, 0.3238, 0.6792], ["O", 0.3207, 0.273, 0.8116], ["B", 0.3362, 0.6619, 0.9249], ["O", 0.7456, 0.0572, 0.8426], ["B", 0.4525, 0.941, 0.6837], ["O", 0.6748, 0.1892, 0.8004], ["O", 0.8013, 0.1925, 0.7084], ["B", 0.9082, 0.0084, 0.738], ["O", 0.252, 0.0974, 0.9618], ["O", 0.9607, 0.9222, 0.7433], ["O", 0.4512, 0.3338, 0.8666], ["O", 0.4066, 0.3367, 0.9279], ["Hf", 0.6375, 0.173, 0.9334], ["B", 0.8401, 0.8961, 0.8883], ["Hf", 0.6498, 0.4184, 0.8766], ["Hf", 0.302, 0.9212, 0.933], ["B", 0.1497, 0.4132, 0.8868], ["O", 0.0056, 0.318, 0.8977], ["B", 0.7301, 0.9271, 0.8446], ["O", 0.8691, 0.6733, 0.9606], ["O", 0.6175, 0.9585, 0.7655], ["O", 0.7896, 0.6946, 0.7995], ["Hf", 0.583, 0.9893, 0.8043], ["O", 0.9937, 0.9803, 0.6527], ["O", 0.1485, 0.1685, 0.9239], ["O", 0.5555, 0.5314, 0.9599], ["O", 0.675, 0.7067, 0.7572], ["Hf", 0.9415, 0.1577, 0.9275], ["O", 0.7991, 0.8724, 0.8579], ["O", 0.7049, 0.3922, 0.6571], ["O", 0.8098, 0.1681, 0.9591], ["O", 0.9852, 0.5336, 0.9592], ["B", 0.7444, 0.7375, 0.6696], ["O", 0.0265, 0.8473, 0.8506], ["Hf", 0.3011, 0.1852, 0.8952], ["O", 0.0469, 0.1373, 0.6914], ["O", 0.1528, 0.4076, 0.7099], ["O", 0.4261, 0.6859, 0.7723], ["B", 0.5608, 0.7798, 0.9002], ["O", 0.3929, 0.9515, 0.8074], ["B", 0.6675, 0.6571, 0.786], ["O", 0.4924, 0.6037, 0.8548], ["O", 0.5215, 0.8151, 0.8746], ["B", 0.7235, 0.3107, 0.8139], ["O", 0.6987, 0.8241, 0.9051], ["O", 0.2951, 0.6055, 0.9584], ["O", 0.7766, 0.319, 0.75], ["O", 0.144, 0.9241, 0.9091], ["O", 0.7788, 0.5879, 0.8578], ["O", 0.7162, 0.8365, 0.9639], ["Hf", 0.8786, 0.5488, 0.6743], ["Hf", 0.8201, 0.2363, 0.8703], ["O", 0.3643, 0.2041, 0.6543], ["B", 0.068, 0.0394, 0.6769], ["O", 0.2185, 0.3381, 0.8766], ["O", 0.3487, 0.6627, 0.6549], ["O", 0.159, 0.0018, 0.6894], ["B", 0.3141, 0.0109, 0.8012], ["B", 0.5224, 0.4484, 0.9343], ["O", 0.8209, 0.552, 0.7526], ["O", 0.2922, 0.2706, 0.7599], ["O", 0.6065, 0.8268, 0.8276], ["O", 0.8884, 0.8024, 0.9037], ["B", 0.3223, 0.2229, 0.7849], ["B", 0.4161, 0.5889, 0.7917], ["Hf", 0.3335, 0.5194, 0.682], ["O", 0.1279, 0.3507, 0.9594], ["O", 0.1574, 0.3631, 0.6534], ["B", 0.5303, 0.7359, 0.8519], ["O", 0.3037, 0.5135, 0.8086], ["B", 0.8202, 0.3113, 0.7228], ["O", 0.5361, 0.9942, 0.6583], ["B", 0.2059, 0.4736, 0.946], ["B", 0.3886, 0.3205, 0.6683], ["O", 0.78, 0.9471, 0.7213], ["B", 0.0591, 0.4911, 0.846], ["Hf", 0.9175, 0.6747, 0.8285], ["O", 0.1641, 0.5173, 0.8661], ["O", 0.9639, 0.6998, 0.7031], ["Hf", 0.5595, 0.7891, 0.7407], ["O", 0.1821, 0.9531, 0.813], ["O", 0.9644, 0.3521, 0.8412], ["O", 0.4356, 0.1129, 0.9107], ["O", 0.6324, 0.5196, 0.9139], ["O", 0.9028, 0.4261, 0.7053], ["O", 0.4765, 0.6916, 0.9211], ["O", 0.6551, 0.3184, 0.9597], ["B", 0.9623, 0.631, 0.9471], ["O", 0.3309, 0.9347, 0.6895], ["O", 0.1468, 0.8294, 0.6548], ["Hf", 0.172, 0.2487, 0.7271], ["O", 0.0021, 0.4888, 0.6539], ["O", 0.2244, 0.073, 0.859], ["O", 0.5348, 0.5716, 0.797], ["O", 0.702, 0.8307, 0.6581], ["O", 0.7208, 0.6985, 0.6978], ["O", 0.3388, 0.3273, 0.6954], ["Hf", 0.7272, 0.709, 0.9376], ["Hf", 0.8486, 0.7227, 0.7322], ["O", 0.0403, 0.5921, 0.8333], ["O", 0.3098, 0.7637, 0.9163], ["O", 0.1728, 0.8173, 0.9639], ["O", 0.982, 0.1447, 0.7456], ["O", 0.7315, 0.3212, 0.8987], ["O", 0.8447, 0.1585, 0.6543], ["O", 0.7059, 0.3132, 0.844], ["O", 0.4881, 0.0049, 0.9584], ["O", 0.9248, 0.0315, 0.8959], ["O", 0.9987, 0.6804, 0.9188], ["B", 0.7948, 0.4347, 0.766], ["O", 0.4539, 0.4569, 0.6549], ["Hf", 0.3413, 0.4133, 0.8407], ["B", 0.016, 0.808, 0.909], ["B", 0.2092, 0.9205, 0.6772], ["O", 0.785, 0.4321, 0.7969], ["O", 0.3588, 0.1197, 0.7819], ["O", 0.2276, 0.5045, 0.9163], ["Hf", 0.7211, 0.0098, 0.6852], ["B", 0.147, 0.9615, 0.8419], ["O", 0.4417, 0.6405, 0.7126], ["B", 0.1429, 0.1055, 0.9498], ["O", 0.749, 0.1083, 0.907], ["O", 0.8086, 0.6808, 0.6525], ["O", 0.01, 0.0508, 0.962], ["O", 0.5297, 0.9171, 0.7047]]}, "structure_after_r2scan": {"lattice_angstrom": [[9.567, 5.524, 0.0], [-9.567, 5.524, 0.0], [0.0, 0.0, 45.579]], "sites_fractional": [["Ga", 0.0064, 0.4986, 0.6138], ["Ga", 0.17, 0.8359, 0.6162], ["Ga", 0.0044, 0.9996, 0.6138], ["Ga", 0.1702, 0.3363, 0.6145], ["Ga", 0.3376, 0.6659, 0.6174], ["Ga", 0.341, 0.1708, 0.6145], ["Ga", 0.4975, 0.4935, 0.6148], ["Ga", 0.6712, 0.8299, 0.6159], ["Ga", 0.5061, 0.0003, 0.6179], ["Ga", 0.6713, 0.3373, 0.618], ["Ga", 0.8349, 0.6698, 0.6127], ["Ga", 0.8358, 0.1642, 0.6141], ["N", 0.1724, 0.669, 0.6024], ["N", 0.3405, 0.0019, 0.6026], ["N", 0.1712, 0.1688, 0.6015], ["N", 0.3363, 0.501, 0.6007], ["N", 0.5058, 0.8345, 0.603], ["N", 0.5079, 0.3353, 0.6006], ["N", 0.6634, 0.6628, 0.6013], ["N", 0.8346, 0.9964, 0.6011], ["N", 0.669, 0.1683, 0.603], ["N", 0.8393, 0.5029, 0.6017], ["N", 0.0038, 0.8328, 0.6002], ["N", 0.001, 0.3306, 0.6004], ["Ga", 0.168, 0.6674, 0.5591], ["Ga", 0.3348, 0.0002, 0.5592], ["Ga", 0.1675, 0.1674, 0.5586], ["Ga", 0.3338, 0.5006, 0.5585], ["Ga", 0.5006, 0.8335, 0.5595], ["Ga", 0.5017, 0.334, 0.5584], ["Ga", 0.6653, 0.6661, 0.5583], ["Ga", 0.8331, 0.9991, 0.5584], ["Ga", 0.6661, 0.1671, 0.5595], ["Ga", 0.8336, 0.4996, 0.5587], ["Ga", 0.001, 0.8333, 0.558], ["Ga", 0.0002, 0.3329, 0.558], ["N", 0.0, 0.5, 0.5446], ["N", 0.1667, 0.8333, 0.5446], ["N", 0.0, 0.0, 0.5446], ["N", 0.1667, 0.3333, 0.5446], ["N", 0.3333, 0.6667, 0.5446], ["N", 0.3333, 0.1667, 0.5446], ["N", 0.5, 0.5, 0.5446], ["N", 0.6667, 0.8333, 0.5446], ["N", 0.5, 0.0, 0.5446], ["N", 0.6667, 0.3333, 0.5446], ["N", 0.8333, 0.6667, 0.5446], ["N", 0.8333, 0.1667, 0.5446], ["Ga", 0.0, 0.5, 0.5016], ["Ga", 0.1667, 0.8333, 0.5016], ["Ga", 0.0, 0.0, 0.5016], ["Ga", 0.1667, 0.3333, 0.5016], ["Ga", 0.3333, 0.6667, 0.5016], ["Ga", 0.3333, 0.1667, 0.5016], ["Ga", 0.5, 0.5, 0.5016], ["Ga", 0.6667, 0.8333, 0.5016], ["Ga", 0.5, 0.0, 0.5016], ["Ga", 0.6667, 0.3333, 0.5016], ["Ga", 0.8333, 0.6667, 0.5016], ["Ga", 0.8333, 0.1667, 0.5016], ["N", 0.1667, 0.6667, 0.4876], ["N", 0.3333, 1.0, 0.4876], ["N", 0.1667, 0.1667, 0.4876], ["N", 0.3333, 0.5, 0.4876], ["N", 0.5, 0.8333, 0.4876], ["N", 0.5, 0.3333, 0.4876], ["N", 0.6667, 0.6667, 0.4876], ["N", 0.8333, 1.0, 0.4876], ["N", 0.6667, 0.1667, 0.4876], ["N", 0.8333, 0.5, 0.4876], ["N", 0.0, 0.8333, 0.4876], ["N", 1.0, 0.3333, 0.4876], ["Ga", 0.1667, 0.6667, 0.4446], ["Ga", 0.3333, 1.0, 0.4446], ["Ga", 0.1667, 0.1667, 0.4446], ["Ga", 0.3333, 0.5, 0.4446], ["Ga", 0.5, 0.8333, 0.4446], ["Ga", 0.5, 0.3333, 0.4446], ["Ga", 0.6667, 0.6667, 0.4446], ["Ga", 0.8333, 1.0, 0.4446], ["Ga", 0.6667, 0.1667, 0.4446], ["Ga", 0.8333, 0.5, 0.4446], ["Ga", 0.0, 0.8333, 0.4446], ["Ga", 1.0, 0.3333, 0.4446], ["N", 0.0, 0.5, 0.4306], ["N", 0.1667, 0.8333, 0.4306], ["N", 0.0, 0.0, 0.4306], ["N", 0.1667, 0.3333, 0.4306], ["N", 0.3333, 0.6667, 0.4306], ["N", 0.3333, 0.1667, 0.4306], ["N", 0.5, 0.5, 0.4306], ["N", 0.6667, 0.8333, 0.4306], ["N", 0.5, 0.0, 0.4306], ["N", 0.6667, 0.3333, 0.4306], ["N", 0.8333, 0.6667, 0.4306], ["N", 0.8333, 0.1667, 0.4306], ["Ga", 0.0, 0.5, 0.3877], ["Ga", 0.1667, 0.8333, 0.3877], ["Ga", 0.0, 0.0, 0.3877], ["Ga", 0.1667, 0.3333, 0.3877], ["Ga", 0.3333, 0.6667, 0.3877], ["Ga", 0.3333, 0.1667, 0.3877], ["Ga", 0.5, 0.5, 0.3877], ["Ga", 0.6667, 0.8333, 0.3877], ["Ga", 0.5, 0.0, 0.3877], ["Ga", 0.6667, 0.3333, 0.3877], ["Ga", 0.8333, 0.6667, 0.3877], ["Ga", 0.8333, 0.1667, 0.3877], ["N", 0.1667, 0.6667, 0.3736], ["N", 0.3333, 1.0, 0.3736], ["N", 0.1667, 0.1667, 0.3736], ["N", 0.3333, 0.5, 0.3736], ["N", 0.5, 0.8333, 0.3736], ["N", 0.5, 0.3333, 0.3736], ["N", 0.6667, 0.6667, 0.3736], ["N", 0.8333, 1.0, 0.3736], ["N", 0.6667, 0.1667, 0.3736], ["N", 0.8333, 0.5, 0.3736], ["N", 0.0, 0.8333, 0.3736], ["N", 1.0, 0.3333, 0.3736], ["H", 0.3333, 1.0, 0.3512], ["H", 0.1667, 0.1667, 0.3512], ["H", 0.3333, 0.5, 0.3512], ["H", 0.5, 0.8333, 0.3512], ["H", 0.6667, 0.6667, 0.3512], ["H", 0.6667, 0.1667, 0.3512], ["H", 0.8333, 0.5, 0.3512], ["H", 0.0, 0.8333, 0.3512], ["H", 1.0, 0.3333, 0.3512], ["Ga", 0.9938, 0.5048, 0.9975], ["Ga", 0.1666, 0.8336, 0.0028], ["Ga", 0.9937, 0.0027, 0.0018], ["Ga", 0.1584, 0.3347, 0.0007], ["Ga", 0.3259, 0.6615, 0.9992], ["Ga", 0.3216, 0.16, 0.0001], ["Ga", 0.5028, 0.5003, 0.9994], ["Ga", 0.668, 0.834, 0.0009], ["Ga", 0.496, 0.9994, 0.9996], ["Ga", 0.6618, 0.3308, 0.9992], ["Ga", 0.8359, 0.6679, 0.0008], ["Ga", 0.8275, 0.1682, 0.9993], ["N", 0.1634, 0.6617, 0.0148], ["N", 0.3333, 0.002, 0.0152], ["N", 0.1618, 0.1711, 0.0148], ["N", 0.3333, 0.4984, 0.0128], ["N", 0.4951, 0.829, 0.0122], ["N", 0.4921, 0.3289, 0.0127], ["N", 0.6673, 0.6651, 0.0146], ["N", 0.8295, 0.0039, 0.0151], ["N", 0.6614, 0.1645, 0.0143], ["N", 0.8279, 0.4987, 0.0141], ["N", 0.9988, 0.8373, 0.0144], ["N", 0.9936, 0.3377, 0.0133], ["Ga", 0.1659, 0.6648, 0.057], ["Ga", 0.3342, 0.0009, 0.0573], ["Ga", 0.1666, 0.1678, 0.0572], ["Ga", 0.3337, 0.4997, 0.0564], ["Ga", 0.499, 0.8328, 0.0562], ["Ga", 0.499, 0.3326, 0.0561], ["Ga", 0.667, 0.6662, 0.057], ["Ga", 0.8329, 0.0012, 0.0572], ["Ga", 0.6661, 0.1664, 0.0567], ["Ga", 0.833, 0.4995, 0.0566], ["Ga", 0.9996, 0.8338, 0.0572], ["Ga", 0.9985, 0.3343, 0.0563], ["N", 0.0, 0.5, 0.071], ["N", 0.1667, 0.8333, 0.071], ["N", 0.0, 0.0, 0.071], ["N", 0.1667, 0.3333, 0.071], ["N", 0.3333, 0.6667, 0.071], ["N", 0.3333, 0.1667, 0.071], ["N", 0.5, 0.5, 0.071], ["N", 0.6667, 0.8333, 0.071], ["N", 0.5, 0.0, 0.071], ["N", 0.6667, 0.3333, 0.071], ["N", 0.8333, 0.6667, 0.071], ["N", 0.8333, 0.1667, 0.071], ["Ga", 0.0, 0.5, 0.114], ["Ga", 0.1667, 0.8333, 0.114], ["Ga", 0.0, 0.0, 0.114], ["Ga", 0.1667, 0.3333, 0.114], ["Ga", 0.3333, 0.6667, 0.114], ["Ga", 0.3333, 0.1667, 0.114], ["Ga", 0.5, 0.5, 0.114], ["Ga", 0.6667, 0.8333, 0.114], ["Ga", 0.5, 0.0, 0.114], ["Ga", 0.6667, 0.3333, 0.114], ["Ga", 0.8333, 0.6667, 0.114], ["Ga", 0.8333, 0.1667, 0.114], ["N", 0.1667, 0.6667, 0.128], ["N", 0.3333, 1.0, 0.128], ["N", 0.1667, 0.1667, 0.128], ["N", 0.3333, 0.5, 0.128], ["N", 0.5, 0.8333, 0.128], ["N", 0.5, 0.3333, 0.128], ["N", 0.6667, 0.6667, 0.128], ["N", 0.8333, 1.0, 0.128], ["N", 0.6667, 0.1667, 0.128], ["N", 0.8333, 0.5, 0.128], ["N", 0.0, 0.8333, 0.128], ["N", 1.0, 0.3333, 0.128], ["Ga", 0.1667, 0.6667, 0.1709], ["Ga", 0.3333, 1.0, 0.1709], ["Ga", 0.1667, 0.1667, 0.1709], ["Ga", 0.3333, 0.5, 0.1709], ["Ga", 0.5, 0.8333, 0.1709], ["Ga", 0.5, 0.3333, 0.1709], ["Ga", 0.6667, 0.6667, 0.1709], ["Ga", 0.8333, 1.0, 0.1709], ["Ga", 0.6667, 0.1667, 0.1709], ["Ga", 0.8333, 0.5, 0.1709], ["Ga", 0.0, 0.8333, 0.1709], ["Ga", 1.0, 0.3333, 0.1709], ["N", 0.0, 0.5, 0.185], ["N", 0.1667, 0.8333, 0.185], ["N", 0.0, 0.0, 0.185], ["N", 0.1667, 0.3333, 0.185], ["N", 0.3333, 0.6667, 0.185], ["N", 0.3333, 0.1667, 0.185], ["N", 0.5, 0.5, 0.185], ["N", 0.6667, 0.8333, 0.185], ["N", 0.5, 0.0, 0.185], ["N", 0.6667, 0.3333, 0.185], ["N", 0.8333, 0.6667, 0.185], ["N", 0.8333, 0.1667, 0.185], ["Ga", 0.0, 0.5, 0.2279], ["Ga", 0.1667, 0.8333, 0.2279], ["Ga", 0.0, 0.0, 0.2279], ["Ga", 0.1667, 0.3333, 0.2279], ["Ga", 0.3333, 0.6667, 0.2279], ["Ga", 0.3333, 0.1667, 0.2279], ["Ga", 0.5, 0.5, 0.2279], ["Ga", 0.6667, 0.8333, 0.2279], ["Ga", 0.5, 0.0, 0.2279], ["Ga", 0.6667, 0.3333, 0.2279], ["Ga", 0.8333, 0.6667, 0.2279], ["Ga", 0.8333, 0.1667, 0.2279], ["N", 0.1667, 0.6667, 0.242], ["N", 0.3333, 1.0, 0.242], ["N", 0.1667, 0.1667, 0.242], ["N", 0.3333, 0.5, 0.242], ["N", 0.5, 0.8333, 0.242], ["N", 0.5, 0.3333, 0.242], ["N", 0.6667, 0.6667, 0.242], ["N", 0.8333, 1.0, 0.242], ["N", 0.6667, 0.1667, 0.242], ["N", 0.8333, 0.5, 0.242], ["N", 0.0, 0.8333, 0.242], ["N", 1.0, 0.3333, 0.242], ["H", 0.3333, 1.0, 0.2643], ["H", 0.1667, 0.1667, 0.2643], ["H", 0.3333, 0.5, 0.2643], ["H", 0.5, 0.8333, 0.2643], ["H", 0.6667, 0.6667, 0.2643], ["H", 0.6667, 0.1667, 0.2643], ["H", 0.8333, 0.5, 0.2643], ["H", 0.0, 0.8333, 0.2643], ["H", 1.0, 0.3333, 0.2643], ["Hf", 0.001, 0.3112, 0.6803], ["O", 0.3077, 0.2438, 0.8124], ["B", 0.3387, 0.6554, 0.924], ["O", 0.7308, 0.0369, 0.8413], ["B", 0.4674, 0.9483, 0.6849], ["O", 0.597, 0.1446, 0.8058], ["O", 0.814, 0.1723, 0.71], ["B", 0.9139, 0.9796, 0.7379], ["O", 0.2514, 0.0999, 0.9623], ["O", 0.9582, 0.8876, 0.743], ["O", 0.4505, 0.3167, 0.8674], ["O", 0.4112, 0.329, 0.9281], ["Hf", 0.6392, 0.1721, 0.9337], ["B", 0.8451, 0.8994, 0.887], ["Hf", 0.6532, 0.413, 0.8764], ["Hf", 0.306, 0.9132, 0.9327], ["B", 0.1449, 0.4052, 0.8861], ["O", 0.0034, 0.3141, 0.8977], ["B", 0.7289, 0.9129, 0.8427], ["O", 0.8743, 0.6801, 0.959], ["O", 0.6103, 0.9601, 0.7663], ["O", 0.8063, 0.6772, 0.7986], ["Hf", 0.5483, 0.9503, 0.8052], ["O", 0.0028, 0.9682, 0.6525], ["O", 0.1464, 0.1669, 0.9238], ["O", 0.5581, 0.5284, 0.9595], ["O", 0.6842, 0.7136, 0.7604], ["Hf", 0.9389, 0.1524, 0.927], ["O", 0.8096, 0.8682, 0.8557], ["O", 0.6948, 0.3719, 0.6573], ["O", 0.8119, 0.1683, 0.9591], ["O", 0.9889, 0.5411, 0.9579], ["B", 0.7421, 0.72, 0.67], ["O", 0.0469, 0.8121, 0.868], ["Hf", 0.3024, 0.1712, 0.8979], ["O", 0.0435, 0.13, 0.6898], ["O", 0.1585, 0.3898, 0.7113], ["O", 0.4483, 0.6956, 0.7782], ["B", 0.559, 0.7696, 0.8989], ["O", 0.3478, 0.8907, 0.8074], ["B", 0.6812, 0.6496, 0.7874], ["O", 0.5005, 0.5818, 0.855], ["O", 0.5108, 0.7886, 0.8726], ["B", 0.6797, 0.2771, 0.8143], ["O", 0.699, 0.8254, 0.903], ["O", 0.297, 0.6042, 0.9578], ["O", 0.7588, 0.2819, 0.7499], ["O", 0.1564, 0.9403, 0.9118], ["O", 0.7861, 0.5855, 0.8585], ["O", 0.7166, 0.8327, 0.9632], ["Hf", 0.8658, 0.5209, 0.676], ["Hf", 0.8136, 0.2193, 0.8698], ["O", 0.3638, 0.2006, 0.6541], ["B", 0.073, 0.0349, 0.6765], ["O", 0.2162, 0.3319, 0.8762], ["O", 0.3541, 0.6553, 0.6567], ["O", 0.1698, 0.0104, 0.6913], ["B", 0.2625, 0.9445, 0.8046], ["B", 0.5266, 0.444, 0.9342], ["O", 0.7541, 0.4949, 0.7483], ["O", 0.287, 0.2332, 0.7604], ["O", 0.6079, 0.8048, 0.8271], ["O", 0.8957, 0.8183, 0.9042], ["B", 0.2929, 0.177, 0.787], ["B", 0.4338, 0.5848, 0.7943], ["Hf", 0.341, 0.5156, 0.6846], ["O", 0.1307, 0.3505, 0.9595], ["O", 0.1651, 0.361, 0.6542], ["B", 0.5309, 0.7116, 0.8512], ["O", 0.3175, 0.5024, 0.8095], ["B", 0.8164, 0.2847, 0.7237], ["O", 0.5444, 0.992, 0.6586], ["B", 0.2076, 0.4718, 0.9456], ["B", 0.3965, 0.3187, 0.6684], ["O", 0.7835, 0.9265, 0.7219], ["B", 0.0498, 0.4687, 0.8447], ["Hf", 0.9339, 0.6767, 0.831], ["O", 0.155, 0.5078, 0.8652], ["O", 0.9521, 0.674, 0.7048], ["Hf", 0.5656, 0.7903, 0.7431], ["O", 0.1352, 0.8814, 0.8217], ["O", 0.9616, 0.3291, 0.8404], ["O", 0.4418, 0.1076, 0.9114], ["O", 0.6351, 0.5154, 0.9135], ["O", 0.8951, 0.4019, 0.7066], ["O", 0.4797, 0.6839, 0.9207], ["O", 0.6558, 0.3177, 0.9598], ["B", 0.968, 0.6395, 0.9447], ["O", 0.3529, 0.9551, 0.6923], ["O", 0.1798, 0.8514, 0.6558], ["Hf", 0.1807, 0.2261, 0.7262], ["O", 0.9976, 0.477, 0.6548], ["O", 0.2384, 0.0523, 0.8602], ["O", 0.5485, 0.5605, 0.7977], ["O", 0.7069, 0.8188, 0.6584], ["O", 0.7075, 0.6742, 0.6978], ["O", 0.3518, 0.3242, 0.6963], ["Hf", 0.7298, 0.7104, 0.9357], ["Hf", 0.8277, 0.6878, 0.7327], ["O", 0.0223, 0.5642, 0.8308], ["O", 0.3159, 0.7592, 0.9149], ["O", 0.1848, 0.8159, 0.9647], ["O", 0.9942, 0.1158, 0.7452], ["O", 0.7339, 0.3163, 0.8984], ["O", 0.8485, 0.1509, 0.6547], ["O", 0.7032, 0.3019, 0.8441], ["O", 0.4903, 0.0029, 0.9588], ["O", 0.923, 0.0393, 0.8921], ["O", 0.0086, 0.6906, 0.9168], ["B", 0.7473, 0.3883, 0.7641], ["O", 0.4615, 0.4559, 0.6557], ["Hf", 0.3428, 0.3902, 0.8415], ["B", 0.0278, 0.816, 0.9019], ["B", 0.2328, 0.9385, 0.6788], ["O", 0.7358, 0.386, 0.7942], ["O", 0.2869, 0.0484, 0.7859], ["O", 0.2292, 0.5002, 0.9157], ["Hf", 0.7317, 0.9972, 0.6854], ["B", 0.1488, 0.9258, 0.8518], ["O", 0.4351, 0.6378, 0.7165], ["B", 0.141, 0.1034, 0.9497], ["O", 0.7432, 0.0995, 0.9071], ["O", 0.8103, 0.6659, 0.6535], ["O", 0.0081, 0.0499, 0.9619], ["O", 0.5427, 0.9174, 0.7053]]}, "definitions": "The barrier for holes is the channel's valence edge less the insulator's, and that for electrons is the insulator's conduction edge less the channel's. By our own rule, the glass's valence edge passes over one filled level for every 20 anions, which in oxides usually puts it 0.2 to 0.7 eV under the highest, and with nitrogen can put it further. Its conduction edge passes over up to as many empty levels that are spread over fewer than ten atoms.", "run_times": ["r²SCAN and HSE06 on the channel's crystal (4 atoms): 11 s on 16 vCPUs (Intel Xeon).", "melt, quench and vibrations of the glass with PET-MAD, 6 runs (116 atoms): 936 to 1,379 s each on 4 vCPUs (Intel Xeon).", "r²SCAN relaxation of the glass in the DFT code, 6 runs (116 atoms): 225 to 926 s each on 16 vCPUs (AMD EPYC).", "levels of the glass in the DFT code, once with HSE06 and twice with dielectric-dependent PBE0, 6 runs (116 atoms): 407 to 708 s each on 16 vCPUs (AMD EPYC, Intel Xeon).", "melt and quench of the insulator on the channel with PET-MAD, 10 runs (293 atoms): 593 to 2,355 s each on 16 vCPUs (AMD EPYC, Intel Xeon).", "r²SCAN relaxation of the stack in the DFT code, 10 runs (383 atoms): 440 to 1,163 s each on 16 vCPUs (AMD EPYC, Intel Xeon)."]}